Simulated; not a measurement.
{"formula": "AlF3", "space_group": "R-3c", "property": "a dopant's or impurity's charge states, levels and formation energy", "of": {"defect": "interstitial Fe"}, "series": ["Guests between the atoms in AlF3 (R-3c)", "Fe between the atoms in different crystals"], "results": {"r²SCAN": {"method": {"name": "r²SCAN supercell at one k-point, searched from several starting structures in PBEsol, corrected for its size, and set against HSE06's band edges", "program": "VASP 6.6.1 for the supercells and the alignment of the band edges, and our DFT code for the host's permittivities, gap in HSE06 and competing phases, with our own scripts for the search, the relaxations and the size correction", "known_error": "As it's run here, against 10 measured levels of interstitials (all in Si or Ge), this method was 0.08 eV off on average, or 7% of the gap (18% at worst), where guessing mid-gap is 27% off. Any that it didn't find in the gap (2) count as at its edge. That passed our mark. The tests of the method as it's run here weren't blind: the calculation, and our rules for which values count, were refined after results on those cases had been seen, though nothing was fitted to them. Formation energies were checked only for 8 interstitial 3d metals in Si, and were 0.43 eV (16%) from measured ones on average, and mostly too low.", "formation_energies": "They are VASP's, and aren't shifted to our DFT code's, since no repeat in that code gave one. Only one of the host's elements is set by our DFT code's formation energy of the host. VASP's PAW files here are lighter, and on 247 binary compounds such files' formation energies differed from our DFT code's by 2% on average, but by up to 0.6 eV an ion in oxides."}, "values": {"stable_charges": null, "transition_levels": null, "formation_energy_with_fermi_level_at_valence_band_top_eV": null, "formation_energy_with_fermi_level_in_mid_gap_eV": null}}, "HSE06": {"method": {"name": "HSE06 supercell at one k-point, with the atoms relaxed from where r²SCAN left them after a search in PBEsol, and also from where the other hybrid did, and corrected for its size", "program": "Our DFT code, after the semilocal runs in VASP 6.6.1, with our own scripts for the search, the relaxations and the size correction", "known_error": "As it's run here, against 9 measured levels of interstitials (all in Si or Ge), this method was 0.13 eV off on average, or 12% of the gap (28% at worst), where guessing mid-gap is 26% off. Any that it didn't find in the gap (2) count as at its edge. That missed our pass mark, since it lacked over a fifth of the levels. It gave no value for 1 more. The tests of the method as it's run here weren't blind: the calculation, and our rules for which values count, were refined after results on those cases had been seen, though nothing was fitted to them."}, "values": {"stable_charges": null, "transition_levels": null}}, "DD-RSH-CAM": {"method": {"name": "DD-RSH-CAM supercell at one k-point, with the atoms relaxed from where r²SCAN left them after a search in PBEsol, and also from where the other hybrid did, and corrected for its size", "program": "Our DFT code, after the semilocal runs in VASP 6.6.1, with our own scripts for the search, the relaxations and the size correction", "known_error": "As it's run here, against 9 measured levels of interstitials (all in Si or Ge), this method was 0.23 eV off on average, or 20% of the gap (54% at worst), and mostly too high, where guessing mid-gap is 26% off. Any that it didn't find in the gap (2) count as at its edge. That missed our pass mark, since it lacked over a fifth of the levels. It gave no value for 1 more. The tests of the method as it's run here weren't blind: the calculation, and our rules for which values count, were refined after results on those cases had been seen, though nothing was fitted to them."}, "values": {"stable_charges": null, "transition_levels": null}}}, "explaining_quantities": {"about": "These are for the first supercell, and the charges that came out stable, except those whose energy is only an estimate. Each functional relaxes from the last one's structure, and stops once it's predicted to gain under 8 meV more (16 in r²SCAN, after its first step), so distances may be a few hundredths of an Å off its own minimum, or still the last one's. One k-point can split bonds that should be equal, by as much as 6% for a soft centre in a narrow gap, and so a splitting of that size doesn't show a real distortion. A guest's move off its site may be false too. Orbitals are Kohn–Sham ones at the supercell's one k-point, which misses the band edges, and count from that functional's own valence-band top with no correction for the cell's charge, so they aren't transition levels. The nearest atoms needn't all be bonded.", "host_band_edges_on_r²SCAN's_structure_with_the_mean_potentials_aligned": {"r²SCAN": {"valence_band_top_eV": 0.0, "conduction_band_bottom_eV": 9.08}, "HSE06": {"valence_band_top_eV": -1.18, "conduction_band_bottom_eV": 9.34}}, "r²SCAN": {"moments_and_shares": "within VASP's atomic spheres", "by_charge": {"+3": {"is_settled": false, "nearest_atoms_Å": {"F": [1.84, 1.85, 1.85, 2.12]}, "largest_move_of_a_host_atom_Å": 2.03, "the_cell's_moment_μB": 5, "moment_on_the_guest_μB": 4.26, "highest_filled_orbital": {"eV": 0.24, "percent_on_the_guest": 23}, "lowest_empty_orbital": {"eV": 2.99, "percent_on_the_guest": 92}}, "+2": {"is_settled": false, "nearest_atoms_Å": {"F": [2.02, 2.03, 2.04, 2.22, 2.23, 2.26]}, "largest_move_of_a_host_atom_Å": 0.14, "the_cell's_moment_μB": 4, "moment_on_the_guest_μB": 3.72, "highest_filled_orbital": {"eV": 3.61, "percent_on_the_guest": 95}, "lowest_empty_orbital": {"eV": 4.58, "percent_on_the_guest": 96}}, "+1": {"is_settled": false, "nearest_atoms_Å": {"F": [2.12, 2.12, 2.12, 2.34, 2.35, 2.36]}, "largest_move_of_a_host_atom_Å": 0.09, "the_cell's_moment_μB": 3, "moment_on_the_guest_μB": 2.84, "highest_filled_orbital": {"eV": 7.53, "percent_on_the_guest": 97}, "lowest_empty_orbital": {"eV": 9.01, "percent_on_the_guest": 34}}, "-1": {"is_settled": false, "nearest_atoms_Å": {"F": [2.01, 2.05, 2.29], "Al": [2.34, 2.34]}, "largest_move_of_a_host_atom_Å": 1.25, "the_cell's_moment_μB": 3, "moment_on_the_guest_μB": 2.85, "highest_filled_orbital": {"eV": 7.01, "percent_on_the_guest": 96}, "lowest_empty_orbital": {"eV": 8.65, "percent_on_the_guest": 95}}}}, "HSE06": {"moments_and_shares": "Hirshfeld's and Voronoi's, in our DFT code", "by_charge": {"+3": {"is_settled": false, "nearest_atoms_Å": {"F": [1.84, 1.84, 1.84, 2.1, 2.1, 2.1]}, "largest_move_of_a_host_atom_Å": 2.04, "the_cell's_moment_μB": 5, "moment_on_the_guest_μB": 4.34, "highest_filled_orbital": {"eV": 0.19, "percent_on_the_guest": 1}, "lowest_empty_orbital": {"eV": 5.31, "percent_on_the_guest": 88}}, "+2": {"is_settled": false, "nearest_atoms_Å": {"F": [2.02, 2.04, 2.05, 2.22, 2.23, 2.27]}, "largest_move_of_a_host_atom_Å": 0.14, "the_cell's_moment_μB": 4, "moment_on_the_guest_μB": 3.72, "highest_filled_orbital": {"eV": 3.07, "percent_on_the_guest": 90}, "lowest_empty_orbital": {"eV": 7.4, "percent_on_the_guest": 90}}, "+1": {"is_settled": false, "nearest_atoms_Å": {"F": [2.12, 2.12, 2.12, 2.35, 2.36, 2.36]}, "largest_move_of_a_host_atom_Å": 0.09, "the_cell's_moment_μB": 3, "moment_on_the_guest_μB": 2.81, "highest_filled_orbital": {"eV": 7.4, "percent_on_the_guest": 90}, "lowest_empty_orbital": {"eV": 10.57, "percent_on_the_guest": 15}}, "-1": {"is_settled": false, "nearest_atoms_Å": {"F": [1.96, 2.04, 2.23, 2.31], "Al": [2.24, 2.41]}, "largest_move_of_a_host_atom_Å": 1.95, "the_cell's_moment_μB": 3, "moment_on_the_guest_μB": 2.86, "highest_filled_orbital": {"eV": 6.83, "percent_on_the_guest": 85}, "lowest_empty_orbital": {"eV": 11.17, "percent_on_the_guest": 27}}, "-3": {"is_settled": false, "nearest_atoms_Å": {"F": [2.09, 2.17, 2.31, 2.37], "Al": [2.26, 2.35]}, "largest_move_of_a_host_atom_Å": 2.59, "the_cell's_moment_μB": 3, "moment_on_the_guest_μB": 2.83, "highest_filled_orbital": {"eV": 7.66, "percent_on_the_guest": 23}, "lowest_empty_orbital": {"eV": 11.32, "percent_on_the_guest": 20}}}}, "DD-RSH-CAM": {"moments_and_shares": "Hirshfeld's and Voronoi's, in our DFT code", "by_charge": {"+4": {"is_settled": false, "nearest_atoms_Å": {"F": [1.83, 1.84, 1.84, 2.05, 2.08, 2.09]}, "largest_move_of_a_host_atom_Å": 2.08, "the_cell's_moment_μB": 4, "moment_on_the_guest_μB": 4.56, "highest_filled_orbital": {"eV": 0.24, "percent_on_the_guest": 0}, "lowest_empty_orbital": {"eV": 8.61, "percent_on_the_guest": 0}}, "+3": {"is_settled": false, "nearest_atoms_Å": {"F": [1.84, 1.84, 1.84, 2.06, 2.07, 2.07]}, "largest_move_of_a_host_atom_Å": 2.07, "the_cell's_moment_μB": 5, "moment_on_the_guest_μB": 4.56, "highest_filled_orbital": {"eV": 0.1, "percent_on_the_guest": 0}, "lowest_empty_orbital": {"eV": 12.06, "percent_on_the_guest": 86}}, "+2": {"is_settled": false, "nearest_atoms_Å": {"F": [2.06, 2.07, 2.09, 2.23, 2.26, 2.31, 2.56]}, "largest_move_of_a_host_atom_Å": 0.12, "the_cell's_moment_μB": 4, "moment_on_the_guest_μB": 3.8, "highest_filled_orbital": {"eV": 2.68, "percent_on_the_guest": 90}, "lowest_empty_orbital": {"eV": 14.84, "percent_on_the_guest": 84}}, "+1": {"is_settled": false, "nearest_atoms_Å": {"F": [2.19, 2.19, 2.19, 2.37, 2.37, 2.38, 2.64, 2.65, 2.65, 2.7, 2.7, 2.7]}, "largest_move_of_a_host_atom_Å": 0.07, "the_cell's_moment_μB": 3, "moment_on_the_guest_μB": 2.85, "highest_filled_orbital": {"eV": 7.89, "percent_on_the_guest": 92}, "lowest_empty_orbital": {"eV": 15.62, "percent_on_the_guest": 15}}, "-1": {"is_settled": false, "nearest_atoms_Å": {"F": [1.98, 2.06, 2.25, 2.32], "Al": [2.3, 2.46]}, "largest_move_of_a_host_atom_Å": 2.15, "the_cell's_moment_μB": 3, "moment_on_the_guest_μB": 2.97, "highest_filled_orbital": {"eV": 8.22, "percent_on_the_guest": 78}, "lowest_empty_orbital": {"eV": 16.05, "percent_on_the_guest": 12}}, "-3": {"is_settled": false, "nearest_atoms_Å": {"F": [2.08, 2.1, 2.52], "Al": [2.3, 2.37]}, "largest_move_of_a_host_atom_Å": 2.6, "the_cell's_moment_μB": 3, "moment_on_the_guest_μB": 3.03, "highest_filled_orbital": {"eV": 9.53, "percent_on_the_guest": 18}, "lowest_empty_orbital": {"eV": 16.18, "percent_on_the_guest": 9}}}}}, "structure": {"host": {"relaxed_in": "r²SCAN", "relaxed_by": "our DFT code", "cell": {"a": 4.884, "c": 12.484}, "sites": [["Al", "6b", 0, 0, 0], ["F", "18e", 0.4135, 0, 0.25]], "starting_structure": "a measured one from the Crystallography Open Database"}, "defect_in_r²SCAN": {"supercell_vectors_Å": [[-4.884, -8.459, 0.0], [-9.768, 0.0, 0.0], [-4.884, -2.82, -8.323]], "the_16_nearest_atoms_from_the_guest_by_charge_Å": {"+3, not settled": [["F", -1.03, -1.27, -0.85], ["F", -0.58, 1.53, -0.86], ["F", 1.62, -0.26, -0.85], ["F", 0.91, 1.58, 1.07], ["F", -1.82, -0.01, 1.07], ["F", 0.92, -1.57, 1.08], ["Al", -0.04, 2.99, 0.11], ["Al", 2.61, -1.46, 0.11], ["Al", -2.57, -1.53, 0.11], ["F", -1.44, 2.55, 1.25], ["F", 2.93, -0.03, 1.25], ["F", -1.5, -2.52, 1.25], ["F", 0.97, 1.17, -3.14], ["F", 0.53, -1.43, -3.14], ["F", -1.5, 0.25, -3.14], ["F", 2.0, -2.78, -0.92]], "+2, not settled": [["F", -2.0, -0.01, 0.27], ["F", 1.03, 1.73, 0.24], ["F", 1.04, -1.74, 0.26], ["F", -0.95, -1.02, -1.73], ["F", -0.36, 1.36, -1.72], ["F", 1.41, -0.31, -1.74], ["F", -0.37, -1.36, 2.24], ["F", -0.97, 1.05, 2.27], ["F", 1.43, 0.36, 2.28], ["F", -1.39, -2.43, 0.26], ["F", -1.38, 2.46, 0.25], ["F", 2.86, -0.01, 0.26], ["Al", 0.03, 0.0, -2.98], ["Al", -2.52, -1.48, -0.81], ["Al", 0.02, 2.96, -0.8], ["Al", 2.58, -1.46, -0.81]], "+1, not settled": [["F", 1.06, -1.82, 0.24], ["F", -2.1, -0.01, 0.25], ["F", 1.04, 1.83, 0.25], ["F", -1.01, -1.06, -1.83], ["F", -0.41, 1.41, -1.83], ["F", 1.44, -0.34, -1.84], ["F", -0.4, -1.41, 2.29], ["F", 1.43, 0.36, 2.3], ["F", -1.02, 1.06, 2.31], ["F", -1.42, 2.46, 0.23], ["F", 2.85, 0.0, 0.23], ["F", -1.43, -2.47, 0.23], ["Al", 0.0, 0.0, -2.96], ["Al", -2.51, -1.46, -0.83], ["Al", 0.0, 2.91, -0.83], ["Al", 2.52, -1.45, -0.83]], "-1, not settled": [["F", -1.55, 1.23, -0.35], ["F", 1.9, -0.78, 0.08], ["F", 0.04, -0.66, 2.19], ["Al", -1.82, -1.09, -0.98], ["Al", 0.05, -2.22, 0.73], ["F", -0.47, -0.41, -2.43], ["F", -0.51, 1.82, 1.92], ["F", 1.49, 2.47, -0.12], ["F", 1.94, 1.11, 1.94], ["F", 1.96, 0.41, -2.2], ["F", 0.09, 2.16, -2.17], ["Al", -1.98, 2.29, 0.92], ["Al", 0.5, 0.78, 3.04], ["F", -1.54, -2.8, -0.14], ["Al", 3.06, -0.61, -1.17], ["Al", 0.52, 0.75, -3.27]]}}}, "notes": {"on all the methods": ["Charges from +4 to −4 were calculated, in a supercell of 64 atoms whose images lie 9.8 Å apart. There, at one mean-value k-point, away from Γ, VASP relaxed 55 defect structures with PBEsol, and then, with r²SCAN, the best at each charge that the defect held. A relaxation stops, often at its first step in the second functional, once it is predicted to gain under 4 meV more in the first or 8 meV in the second (16 after its first step), and that gain is counted. One that runs out of steps may have up to 50 meV left. The size correction (after Kumagai and Oba) uses a static permittivity of 4.7 to 5.0 by axis.", "Only its likeliest places were calculated, so a lower one may have been missed.", "A guest that takes a host atom's site, and leaves that atom between the others, can count as this defect too, but the search often misses such forms. The values aren't compared with those of the two as separate defects, which may cost less.", "Only the nearest neighbours are listed, so longer bonds may be left out.", "Every value leaves out spin–orbit coupling, which in r²SCAN hardly changes the host's gap.", "The host was relaxed with its symmetry kept. On a coarser k-mesh that both codes took, VASP's gap with the supercell's PAW files differs from our DFT code's in HSE06 by −0.041 eV (−0.4%), and in DD-RSH-CAM by −0.172 eV (−1.1%). The conduction-band bottom is set by our DFT code's gap, so depths below it from VASP's cells would change by as much against VASP's own.", "DD-RSH-CAM's share of exact exchange comes from the electronic permittivity in r²SCAN, and wasn't made self-consistent. Fitted to the screening in the random-phase approximation on r²SCAN's bands, its inverse range is 1.55 Å⁻¹.", "The search can miss a lower structure. In the quickest 59 settled defects of a random sample, twelve further random starting structures at each charge that they held lowered the least energy at some Fermi level by over 0.1 eV in 8, in r²SCAN's first supercell, and by up to 1.3 eV (26% of that gap). This record's search had no such random structures.", "To scale any error here, 0.1 eV is 0.95% of this crystal's gap in HSE06. The tests and other runs of ours that the methods' notes cite mostly used earlier builds of the programs."], "on r²SCAN": ["The band edges are HSE06's, by our DFT code, 10.5 eV apart, with the top placed by VASP. Aligned by the mean electrostatic potential, HSE06's valence-band top lies 1.18 eV below r²SCAN's, and its conduction-band bottom 0.26 eV above r²SCAN's, whose gap is 9.08 eV with the supercell's settings. Unless it is said below, a deep level stays put while those edges move, so its depth changes by that edge's shift.", "The defect's levels aren't settled, since at a charge of −2 a run didn't finish or didn't settle.", "The study goes on without counting those runs of the defect, so none of the numbers below is settled. It takes more than one electron at once (negative U), and there the charge 0 lies 0.16 eV higher.", "At a charge of +2, with four unpaired electrons and 95% of the atoms' spin on one Fe, it has 6 F at 2.02 to 2.26 Å. At a charge of +1, with three unpaired electrons and 98% of the atoms' spin on one Fe, it has 6 F at 2.12 to 2.36 Å. At a charge of +3, with five unpaired electrons and 87% of the atoms' spin on one Fe, it has 6 F at 1.84 to 2.12 Å, and one Al atom has moved 2.0 Å away from it. At a charge of −1, with three unpaired electrons and 96% of the atoms' spin on one Fe, it has 3 F at 2.01 to 2.29 Å and 2 Al at 2.34 Å, and one F atom has moved 1.2 Å away from it.", "Where the energy is below zero, the defect would form until it had moved the Fermi level.", "At a charge of +1 the defect can capture a hole from the valence-band top, which frees 5.98 eV. Its luminescence isn't settled, since its levels aren't, so these numbers are only for information. The atoms then move, by 1.4 amu^½ Å in mass-weighted distance, and give 1.38 eV to phonons, so the emission peaks at 4.59 eV. Of that relaxation, 0.66 eV is the correction for the cell's size, mostly for the ions' polarisation beyond it. The motion and its forces are only those within the cell. By the forces that set off that motion, the phonons' mean energy is 68 meV, and so the Huang–Rhys factor is 20. That makes the band 0.72 eV wide at half its height in the cold, and 0.78 eV at 300 K. The two states' parabolas cross 3.8 eV up, which is the classical barrier to capture without light. Any error in HSE06's gap passes into these energies.", "At a charge of −2 and −4 at least one starting structure didn't settle, or moved atoms too far out for this cell, and is left out. Where Fe has a partly filled d or f shell, its levels are less sure, since r²SCAN misplaces such a shell.", "The chemical potentials rest on energies at 0 K in r²SCAN, by our DFT code, of the elements, the host and any competing phases, each relaxed within its symmetry and searched for lower magnetic states in small cells. Those phases were picked from lists of known and predicted crystals by earlier calculations and learned potentials' estimates, so one may have been missed. Unmeasured cells that seem to be only the host with a little of the guest weren't counted.", "At a charge of +3 it has pushed one Al so far that it may have taken that atom's site, and left that atom as the interstitial. The two may then cost less apart."], "on HSE06": ["The defect's levels aren't settled, since at a charge of −2 a run didn't finish or didn't settle. The study goes on without counting those runs of the defect, so none of the numbers below is settled.", "Our DFT code then relaxed the perfect cell and 16 of the defect's structures in HSE06, on the same lattice. The perfect cell's atoms moved by up to 0.01 Å, which gained 0.02 eV, and the defect's structures were given the same moves beforehand. The valence-band top and the gap of 10.54 eV are HSE06's by our DFT code for the crystal's own cell, whose atoms were relaxed likewise, but on a k-mesh and with its symmetry kept. That widened the gap by 0.03 eV.", "At each structure's end our DFT code searched for a lower electronic state, with the net spin free. The atoms were held in that search, so it can miss a state that is lower only once they have moved. At a charge of −4 the state that counts is that search's, with opposed moments and no net spin, and lies 0.07 eV below the state with no net spin from which the search began, which is part of its gain on relaxing.", "At a charge of +4 the defect was also relaxed from the structure and spin that it has in DD-RSH-CAM, which gave the state that counts, whose gain on relaxing is from there. At a charge of −2 the defect was also relaxed from the structure and spin that it has in DD-RSH-CAM, which gave no clearly lower state that it holds tightly. At a charge of −3 the defect was also relaxed from the structure and spin that it has in DD-RSH-CAM, which gave the state that counts, whose gain on relaxing is from there. At a charge of −1 the defect was also relaxed from the structure and spin that it has in DD-RSH-CAM, which gave the state that counts, whose gain on relaxing is from there.", "It takes more than one electron at once (negative U), and there the charge −2 lies 0.66 eV higher.", "At a charge of +2, with four unpaired electrons and 93% of the atoms' spin on one Fe, it has 6 F at 2.02 to 2.27 Å. At a charge of +3, with five unpaired electrons and 87% of the atoms' spin on one Fe, it has 6 F at 1.84 to 2.10 Å, and one Al atom has moved 2.0 Å away from it. At a charge of +1, with three unpaired electrons and 94% of the atoms' spin on one Fe, it has 6 F at 2.12 to 2.36 Å. At a charge of −1, with three unpaired electrons and 92% of the atoms' spin on one Fe, it has 4 F at 1.96 to 2.31 Å and 1 Al at 2.24 Å, and one F atom has moved 2.0 Å away from it. At a charge of −3, with three unpaired electrons and 92% of the atoms' spin on one Fe, it has 4 F at 2.09 to 2.37 Å and 2 Al at 2.26 to 2.35 Å, and one F atom has moved 2.6 Å away from it.", "The defect's own relaxation in HSE06 gained 0.72 eV at +4, 0.01 eV at +3, 0.01 eV at +2, 0.01 eV at +1, 0.01 eV at 0, 0.42 eV at −1, 0.04 eV at −2, 0.67 eV at −3 and 0.11 eV at −4.", "At a charge of +1 the defect can capture a hole from the valence-band top, which frees 6.20 eV. Its luminescence isn't settled, since its levels aren't, so these numbers are only for information. The atoms then move, by 1.4 amu^½ Å in mass-weighted distance, and give 1.45 eV to phonons, so the emission peaks at 4.74 eV. Of that relaxation, 0.71 eV is the correction for the cell's size, mostly for the ions' polarisation beyond it. The motion and its forces are only those within the cell. By the forces that set off that motion, the phonons' mean energy is 69 meV, and so the Huang–Rhys factor is 21. That makes the band 0.75 eV wide at half its height in the cold, and 0.80 eV at 300 K. The two states' parabolas cross 3.9 eV up, which is the classical barrier to capture without light. Any error in HSE06's gap passes into these energies.", "At a charge of −2 and −4 at least one starting structure didn't settle, or moved atoms too far out for this cell, and is left out. Where Fe has a partly filled d or f shell, its levels are less sure, since its starting structures and spins come from semilocal functionals, and a hybrid too can misplace such a shell. That near the conduction-band bottom, and at so high a charge, (−1/−3) may not lie in the gap at all, given the error of the correction for the cell's size.", "At a charge of +3, −1 and −3 it has pushed one Al so far that it may have taken that atom's site, and left that atom as the interstitial. The two may then cost less apart."], "on DD-RSH-CAM": ["The defect's levels aren't settled, since at a charge of −2 a run didn't finish or didn't settle. The study goes on without counting those runs of the defect, so none of the numbers below is settled.", "Our DFT code then relaxed the perfect cell and 16 of the defect's structures in DD-RSH-CAM, on the same lattice. The perfect cell's atoms moved by up to 0.14 Å, which gained 0.98 eV, and the defect's structures were given the same moves beforehand. The valence-band top and the gap of 15.53 eV are DD-RSH-CAM's by our DFT code for the crystal's own cell, whose atoms were relaxed likewise, but on a k-mesh and with its symmetry kept. That widened the gap by 0.12 eV. DD-RSH-CAM's share of exact exchange falls from 100% at short range to 51% at long range, which is the inverse of the crystal's electronic permittivity, and is half way between at 0.3 Å.", "At each structure's end our DFT code searched for a lower electronic state, with the net spin free. The atoms were held in that search, so it can miss a state that is lower only once they have moved. At a charge of −4 the state that counts is that search's, with four unpaired electrons, and lies 2.98 eV below the state with no net spin from which the search began, which is part of its gain on relaxing.", "At a charge of 0 the defect was also relaxed from the structure and spin that it has in HSE06, which gave no clearly lower state that it holds tightly. At a charge of −3 the defect was also relaxed from the structure and spin that it has in HSE06, which gave no clearly lower state that it holds tightly. At a charge of −2 the defect was also relaxed from the structure and spin that it has in HSE06, which gave no clearly lower state that it holds tightly. At a charge of −1 the defect was also relaxed from the structure and spin that it has in HSE06, which gave no clearly lower state that it holds tightly.", "It takes more than one electron at once (negative U), and there the charge −2 lies 0.33 eV higher.", "That puts (+3/+2) 8.24 eV, (+2/+1) 4.54 eV and (+1/−1) 1.29 eV below HSE06's conduction-band bottom.", "At a charge of +2, with four unpaired electrons and 95% of the atoms' spin on one Fe, it has 6 F at 2.06 to 2.31 Å. At a charge of +3, with five unpaired electrons and 91% of the atoms' spin on one Fe, it has 6 F at 1.84 to 2.07 Å, and one Al atom has moved 2.1 Å away from it. At a charge of +1, with three unpaired electrons and 95% of the atoms' spin on one Fe, it has 9 F at 2.19 to 2.65 Å. At a charge of +4, with four unpaired electrons and 76% of the atoms' spin on one Fe, it has 6 F at 1.83 to 2.09 Å, and one Al atom has moved 2.1 Å away from it. At a charge of −1, with three unpaired electrons and 94% of the atoms' spin on one Fe, it has 4 F at 1.98 to 2.32 Å and 1 Al at 2.30 Å, and one F atom has moved 2.1 Å away from it.", "The defect's own relaxation in DD-RSH-CAM gained 3.33 eV at +4, 0.51 eV at +3, 0.15 eV at +2, 0.09 eV at +1, 0.48 eV at 0, 1.22 eV at −1, 1.36 eV at −2, 1.36 eV at −3 and 4.61 eV at −4.", "At a charge of +1 the defect can capture a hole from the valence-band top, which frees 10.31 eV. Its luminescence isn't settled, since its levels aren't, so these numbers are only for information. The atoms then move, by 1.6 amu^½ Å in mass-weighted distance, and give 1.55 eV to phonons, so the emission peaks at 8.75 eV. Of that relaxation, 0.70 eV is the correction for the cell's size, mostly for the ions' polarisation beyond it. The motion and its forces are only those within the cell. By the forces that set off that motion, the phonons' mean energy is 71 meV, and so the Huang–Rhys factor is 22. That makes the band 0.78 eV wide at half its height in the cold, and 0.83 eV at 300 K. The two states' parabolas cross 12.3 eV up, which is the classical barrier to capture without light. Any error in DD-RSH-CAM's gap passes into these energies.", "At a charge of −2 and −4 at least one starting structure didn't settle, or moved atoms too far out for this cell, and is left out. Where Fe has a partly filled d or f shell, its levels are less sure, since its starting structures and spins come from semilocal functionals, and a hybrid too can misplace such a shell.", "No charge more positive than +4 was calculated, though it may reach one, so a level may be missing, and the formation energy too high.", "At a charge of +3, +4 and −1 it has pushed one Al so far that it may have taken that atom's site, and left that atom as the interstitial. The two may then cost less apart."]}, "run_times": ["HSE06 single point, with a search for lower states, in our DFT code, 2 runs (64 to 65 atoms): 109 to 1,264 s each on 8 vCPUs (AMD EPYC).", "HSE06 relaxation, with a search for lower states, in our DFT code, 18 runs (64 to 65 atoms): 71 to 1,925 s each on 8 vCPUs (AMD EPYC, Intel Xeon).", "HSE06 band edges of the host in our DFT code (8 atoms): 6 s on 16 vCPUs (AMD EPYC).", "HSE06 relaxation of the host's own cell in our DFT code (8 atoms): 19 s on 8 vCPUs (AMD EPYC).", "HSE06 band edges of the host in our DFT code (8 atoms): 10 s on 8 vCPUs (AMD EPYC).", "DD-RSH-CAM single point, with a search for lower states, in our DFT code, 2 runs (64 to 65 atoms): 190 to 3,617 s each on 8 vCPUs (AMD EPYC, Intel Xeon).", "DD-RSH-CAM relaxation, with a search for lower states, in our DFT code, 18 runs (64 to 65 atoms): 182 to 9,096 s each on 8 vCPUs (AMD EPYC, Intel Xeon).", "DD-RSH-CAM band edges of the host in our DFT code (8 atoms): 11 s on 16 vCPUs (AMD EPYC).", "DD-RSH-CAM relaxation of the host's own cell in our DFT code (8 atoms): 32 s on 8 vCPUs (AMD EPYC).", "DD-RSH-CAM band edges of the host in our DFT code (8 atoms): 18 s on 8 vCPUs (AMD EPYC)."]}